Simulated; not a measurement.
{"formula": "Hg4SeS3", "space_group": "Pmn2_1", "property": "Seebeck coefficient against doping and temperature", "of": {"carriers": "holes"}, "method": {"name": "Boltzmann equation at a constant relaxation time, on r²SCAN's bands with spin–orbit coupling and without rVV10", "program": "The DFT code and BoltzTraP2 26.3.1", "known_error": "In our tests on six undoped semimetals at 300 K, it had the wrong sign in four, and missed the measured coefficients by 9 to 177 μV/K. In later tests with the DFT code on ScAs and WSi₂, whose bands overlap by over 1 eV, it had the right signs, and missed their small coefficients by up to 7 μV/K. In our tests on 18 doped crystals with gaps under 1 eV in r²SCAN, it missed 76 measured coefficients by 24 μV/K in the median, and nine in ten by under 100. Our checks add no k-points between the lines that a note describes, so a value can occasionally be off by several times what they show, above all where many bands cross near an edge, as in a supercell."}, "notes": ["Each mass is that of one parabolic band with as many holes and the same conductivity or Seebeck coefficient. Those are of the holes alone, and count the undoped crystal's own among them.", "The values without an axis are for grains of all orientations side by side.", "While one sign of carrier conducts, the coefficient depends on how the relaxation time changes with energy, and not on its length. The second set of values has scattering in proportion to the density of states, which in doped crystals missed measurements by more, nearly always falling short, and sometimes had the wrong sign. Among undoped semimetals it had the measured sign in CoSi, NbP, NbAs, TaAs and ScAs, but on r²SCAN's bands not in Fe₂VAl.", "The highest power factor is sought among the dopings of 10¹⁷ to 10²¹ per cm³ that give the coefficient the carriers' own sign, and leave the Fermi level within 0.5 eV of the overlap.", "Doping only moves the Fermi level in the static crystal's bands, which is crude at 10²¹ per cm³. Phonon drag and polarons are left out, and whether the crystal can be so doped or so heated isn't calculated."], "caution": "Some of these results are doubtful; see the notes after them.", "values": {"net_doping_per_cm3": [1e+18, 1e+19, 1e+20, 1e+21], "seebeck_coefficient_microvolt_per_K": {"300 K": [null, null, 153, 52], "600 K": [-55, -7, 194, 96], "900 K": [-56, -32, 164, 129]}, "seebeck_coefficient_with_scattering_by_density_of_states_microvolt_per_K": {"300 K": [null, null, null, 30], "600 K": [null, null, null, null], "900 K": [null, null, null, null]}, "seebeck_coefficient_by_axis_microvolt_per_K": {"a": {"300 K": [null, null, null, 50], "600 K": [null, null, null, 91], "900 K": [-51, -28, 158, 122]}, "b": {"300 K": [null, null, 153, 51], "600 K": [-52, -5, 192, 95], "900 K": [-52, -29, 162, 127]}, "c": {"300 K": [null, 91, 157, 55], "600 K": [-64, -12, 204, 102], "900 K": [-63, -39, 171, 137]}}, "conductivity_over_relaxation_time_1e18_per_ohm_m_s": {"300 K": [null, null, 2.8, 25], "600 K": [1.9, 1.7, 3.0, 25], "900 K": [3.4, 3.1, 3.6, 24]}, "conductivity_over_relaxation_time_by_axis_1e18_per_ohm_m_s": {"a": {"300 K": [null, null, 3.1, 26], "600 K": [2.0, null, 3.2, 25], "900 K": [3.5, 3.2, 3.8, 24]}, "b": {"300 K": [0.82, null, 2.9, 25], "600 K": [2.0, 1.7, 3.1, 25], "900 K": [3.5, 3.2, 3.7, 24]}, "c": {"300 K": [0.6, 0.51, 2.5, 24], "600 K": [1.7, 1.5, 2.7, 24], "900 K": [3.3, 3.0, 3.4, 24]}}, "undoped_seebeck_coefficient_microvolt_per_K": {"300 K": null, "600 K": -59, "900 K": -58}, "undoped_seebeck_coefficient_with_scattering_by_density_of_states_microvolt_per_K": {"300 K": null, "600 K": null, "900 K": null}, "undoped_seebeck_coefficient_by_axis_microvolt_per_K": {"a": {"300 K": null, "600 K": null, "900 K": -54}, "b": {"300 K": null, "600 K": -56, "900 K": -55}, "c": {"300 K": null, "600 K": -68, "900 K": -66}}, "undoped_conductivity_over_relaxation_time_1e18_per_ohm_m_s": {"300 K": null, "600 K": 2.0, "900 K": 3.5}, "undoped_conductivity_over_relaxation_time_by_axis_1e18_per_ohm_m_s": {"a": {"300 K": null, "600 K": 2.1, "900 K": 3.5}, "b": {"300 K": 0.89, "600 K": 2.0, "900 K": 3.5}, "c": {"300 K": 0.67, "600 K": 1.8, "900 K": 3.3}}, "undoped_carriers_of_each_sign_per_cm3": {"300 K": 1.8e+18, "600 K": 6.1e+18, "900 K": 1.4e+19}, "fermi_level_below_the_valence_band_top_eV": {"300 K": [-0.07, -0.03, 0.05, 0.23], "600 K": [-0.15, -0.11, 0.01, 0.22], "900 K": [-0.21, -0.19, -0.05, 0.2]}, "conductivity_mass_in_electron_masses": {"300 K": [null, null, 1.0, 1.1], "600 K": [1.1, 1.1, 1.1, 1.1], "900 K": [1.1, 1.1, 1.1, 1.2]}, "seebeck_mass_in_electron_masses": {"300 K": [null, null, 1.4, 1.7], "600 K": [1.5, 1.5, 1.6, 1.7], "900 K": [1.6, 1.6, 1.6, 1.7]}, "highest_power_factor_over_relaxation_time_1e10_W_per_m_K2_s": {"300 K": null, "600 K": 23, "900 K": 40}, "doping_at_that_power_factor_per_cm3": {"300 K": null, "600 K": 7e+20, "900 K": 1e+21}, "seebeck_coefficient_at_that_power_factor_microvolt_per_K": {"300 K": null, "600 K": 114, "900 K": 131}, "with_a_coefficient_of_at_least_100_microvolt_per_K": {"highest_power_factor_over_relaxation_time_1e10_W_per_m_K2_s": {"300 K": null}, "doping_at_that_power_factor_per_cm3": {"300 K": null}, "seebeck_coefficient_at_that_power_factor_microvolt_per_K": {"300 K": null}}, "overlap_of_these_bands_eV": 0.01}, "structure": {"cell": {"a": 8.417, "b": 7.297, "c": 6.884}, "sites": [["Hg", "2a", 0, 0.1611, 0], ["Hg", "2a", 0, 0.8212, 0.4847], ["Hg", "4b", 0.2442, 0.6625, 0.9818], ["Se", "2a", 0, 0.1648, 0.6124], ["S", "2a", 0, 0.8288, 0.1124], ["S", "4b", 0.2486, 0.3342, 0.1105]], "relaxed_in": "r²SCAN+rVV10", "starting_structure": "a calculated one from the Alexandria database"}, "ground_state": {"method": "r²SCAN+rVV10", "program": "dft", "energy_above_hull_meV_per_atom": 42, "magnetic_order": "none"}, "notes_on_the_results": {"notes": ["The undoped crystal's own electrons and holes change the coefficient by 10 μV/K or more up to 10¹⁹ per cm³ at 300 K, up to 10²⁰ at 600 K and up to 10²⁰ at 900 K, and the second set's often at heavier doping and lower temperature too. Those values, of which some even have their sign reversed, hang on the overlap, and on giving electrons and holes the same relaxation time. r²SCAN can close a real gap.", "The bands have next to no gap or overlap, against a gap or overlap of under 0.05 eV without spin–orbit coupling. A narrow gap or an overlap can change much with the method, and these results with it.", "Within 0.3 eV of their top, the valence bands have maxima at Γ (one valley), at a point near k = (0, 0, 0.05) (2 valleys, 0.01 eV lower) and at Γ (one valley, 0.28 eV lower). Here k is in the reciprocal axes of the conventional cell. Valleys with a barrier of under 15 meV between them count as one. Where two bands cross, the interpolation can make the crossing look like a valley.", "The sums count the calculated bands' states within 1.2 eV of the band edges, with BoltzTraP2's limit on the Fermi function's argument (fd._FD_XMAX) set to 60. For the second set, our script finds the mean squared velocity at each energy in bins of 0.005 meV, on up to eight randomly shifted k-meshes.", "BoltzTraP2 interpolated the bands from 570 k-points that symmetry leaves distinct, and misses further points near the edges by about 1 meV. The crystal's lattice planes lie up to 8.4 Å apart, so each k-point near a band edge was put on a line of 12 across the zone, at right angles to those planes. As a check, the sums were repeated with lines of half as many, and with a Fourier series that is smoother from one line to the next, and on a coarser mesh of the interpolated bands, each time with other random shifts. That changes the given tables of Seebeck coefficients and conductivities by 5% or less, with a coefficient's size taken as at least 86 μV/K and at most 500. Any that it changes by over 5%, or doesn't give, is null, as is an axis's coefficient wherever its conductivity is. So is any mass or power factor that rests on one, or itself changes by over 10%, or whose best doping isn't settled.", "If the real crystal has a gap, even HSE06 may leave it too narrow or closed, since the structure was relaxed without one, which can move the bonds that set it.", "The undoped values hang on the overlap, and the coefficient above all on the assumption that electrons and holes have the same relaxation time.", "The remaining notes are on the crystal's structure and ground state.", "The ground state's bands, in r²SCAN+rVV10, touch or overlap only slightly, and that functional can close a real gap."]}, "run_times": {"this_property": ["r²SCAN single point (16 atoms, 24 k-points): 17 s on 4 vCPUs (Intel Xeon 6975P-C).", "r²SCAN single point (16 atoms, 200 k-points): 26 s on 16 vCPUs (AMD EPYC).", "r²SCAN single point with band energies, 3 runs (16 atoms, 120 k-points): from 16 s (bands at 7 k-points) to 59 s (bands at 330 k-points) on 16 vCPUs (AMD EPYC), summing to 1.9 min.", "r²SCAN single point with band energies (16 atoms, 120 k-points, bands at 4 k-points): 56 s on 4 vCPUs (AMD EPYC).", "r²SCAN+SOC single point with band energies, 4 runs (16 atoms, 120 k-points): from 67 s (bands at 26 k-points) to 1.8 min (bands at 67 k-points) on 16 vCPUs (AMD EPYC), summing to 5.6 min.", "r²SCAN+SOC single point with band energies, 3 runs (16 atoms, 120 k-points): from 5.2 min to 6.5 min (both of those: bands at 144 k-points) on 16 vCPUs (Intel Xeon), summing to 18 min.", "BoltzTraP2, band interpolation and Boltzmann transport, 4 runs (16 atoms, 16 bands): from 13 s to 31 s (both of those: 570 irreducible k-points) on 4 vCPUs, summing to 81 s.", "BoltzTraP2, band interpolation and search for valleys (16 atoms, 16 bands, 143 irreducible k-points): 7 s on 4 vCPUs (AMD EPYC).", "Together these used 7.0 vCPU-hours."]}}